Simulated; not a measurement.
{"material": "Ni₂In₃ with Pb on 6 of 12 In sites", "family": "alloyed compounds of solder joints and wire bonds", "design": {"compound": "Ni2In3", "pad_additive": "none", "pad_percent": 20, "solder_additive": "Pb", "solder_percent": 50}, "formula": "Ni4In3Pb3", "started_from": "a measured structure of the plain compound (Zeitschrift für Metallkunde 41, 401, 1950; Crystallography Open Database 1538148)", "space_group_of_that_start": "P-3m1", "method": "r²SCAN, at 0 K, with the cell and atoms relaxed and without spin–orbit coupling", "check_against_measurements": {"summary": "For plain compounds the change of volume passed its check against diffraction, where differences between two missed by 1.6 percentage points (root mean square, 106 crystals), or 2.1 for those of Fe and Co (19). So did an additive's effect on it in alloys without Fe or Co, missing by 0.8 in 10 series. The heat was compared with calorimetry on 52 crystals, and on 11 additions, whose effects it missed by 3.7 kJ for each mole of atoms, against a bar of 2.5, and the energy above rivals is unchecked.", "properties": {"change of volume": {"bar": "missed, with an error in an additive's effect of 1.01 percentage points in alloys with Fe or Co, the only ones that missed, against a bar of 1 and 1.7 for predicting no change", "least_change_taken_as_resolved": "2.2 percentage points"}, "heat of reaction": {"bar": "missed, with an error in a change of 11 kJ for each mole of atoms, against a bar of 8 and 27 for predicting no change", "least_change_taken_as_resolved": "11.1 kJ/mol of atoms"}}}, "warnings": "The compound is in the lowest of the ordered structures that were tried, which isn't always the one that is known, and it may form only when hot or under pressure. Most measured compounds of Cu, Ni, Fe and Co give out more heat than is calculated, so a positive heat needn't mean that one doesn't form. The rivals are the elements and a list of binary compounds, calculated in the same way, with no solid solutions or ternary compounds. Phonons aren't tested.", "volume_change_on_forming_from_the_solid_elements_percent": -7.14, "heat_of_formation_kJ_per_mole_of_atoms": 3.14, "energy_above_its_rivals_kJ_per_mole_of_atoms": 16.02, "rivals_lowest_mixture_by_shares_of_the_atoms": {"Ni": 0.1, "Pb": 0.3, "NiIn": 0.6}, "largest_move_of_an_atom_on_relaxing_angstrom": 0.38, "largest_strain_of_the_cells_shape_percent": 7.7, "passes_the_test_of_stability": false, "test_of_stability": "On relaxing, no atom moves by over 0.6 Å and the cell's shape strains by at most 12%. The crystal also lies at most 5 kJ for each mole of atoms above its rivals, or, if the compound without additives already lies above its own rivals, at most 5 kJ more than that.", "volume_cubic_angstrom_per_atom": 19.906, "density_g_per_cm3": 10.017, "structure_before_relaxing": {"cell_angstrom": [[6.7648, -2.2769, 0.0], [6.7648, 2.2769, 0.0], [-4.5982, 0.0, 6.4085]], "symbols": ["Ni", "Ni", "In", "In", "Pb", "Ni", "Ni", "In", "Pb", "Pb"], "fractional_positions": [[0.5675, 0.5675, 0.23417], [0.4325, 0.4325, 0.76583], [0.0, 0.0, -0.0], [0.8205, 0.8205, 0.48717], [0.1795, 0.1795, 0.51283], [0.0675, 0.0675, 0.73417], [0.9325, 0.9325, 0.26583], [0.5, 0.5, 0.5], [0.3205, 0.3205, 0.98717], [0.6795, 0.6795, 0.01283]]}, "structure_after_relaxing": {"cell_angstrom": [[6.9582, -2.1885, 0.0697], [6.9582, 2.1885, 0.0697], [-4.0987, -0.0, 6.4948]], "symbols": ["Ni", "Ni", "In", "In", "Pb", "Ni", "Ni", "In", "Pb", "Pb"], "fractional_positions": [[0.5897, 0.5897, 0.2636], [0.41248, 0.41248, 0.73963], [-0.00378, -0.00378, -0.00353], [0.82077, 0.82077, 0.4638], [0.18244, 0.18244, 0.52395], [0.03502, 0.03502, 0.70496], [0.96247, 0.96247, 0.29769], [0.49585, 0.49585, 0.49863], [0.34461, 0.34461, 1.02656], [0.654, 0.654, -0.02231]]}, "additives_sites": "One ordered arrangement, the lowest that the learned potential PET-MAD found on relaxing candidates. It also gave the starting volume.", "unused_percentage": "Where the design's additive is \"none\", nothing is added, and the percentage beside it has no effect.", "run_times": ["search of arrangements with the learned potential PET-MAD (20 atoms): 66 s on 16 vCPUs (Intel Xeon).", "r²SCAN relaxation of the cell, 2 runs (10 atoms): 295 to 1,187 s each on 16 vCPUs (AMD EPYC, Intel Xeon).", "r²SCAN bands in the DFT code (10 atoms): 26 s on 16 vCPUs (AMD EPYC)."]}